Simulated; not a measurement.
{"material": "amorphous Y₂Zr₂O₇ on monolayer WSe₂", "family": "amorphous insulators on monolayer channels", "design": {"channel": "WSe2", "host": "Zr", "guest": "Y", "share": 0.5, "nitrogen": 0}, "what": "one cell of amorphous Y₂Zr₂O₇", "formula": "Y18Zr18O63", "method": "Quenched from the melt with the learned potential PET-MAD, which also gave the vibrations, and relaxed with its cell in r²SCAN (our DFT code). The gap with vibrations is from one snapshot, so its difference from the gap at rest is noisy. A gap is at Γ. It passes over one filled level for every 20 anions, and up to as many empty ones that are spread over fewer than ten atoms. The optical permittivity is from r²SCAN in VASP.", "check_against_measurements": {"summary": "This method failed its check, against 20 barriers for holes by photoemission on MoS₂ and WS₂ of one or more layers. A change of insulator was 1.31 eV off (root mean square), where 0.5 was allowed and predicting no change gives 1.28. The values were 1.0 eV off, and the worst, one each of TiO₂ and ZnO, 2.5 eV. Three changes of channel on silica were 0.95 eV off, against 0.57. Six conduction edges by internal photoemission were from 0.4 eV too low to 1.4 eV too high. These figures are from before hydrogen was tethered to the anions in the melt. The channel's gap, which the barrier for electrons subtracts, is unchecked, as are the density, the permittivity and the bonds.", "properties": {}}, "caveats": ["By our own rule, a cell is partly crystallised if its cations' strongest Bragg peak is over half a perfect crystal's. Glassy ones have 0.15 to 0.4 of it, and some lie between.", "The hybrid's gaps of these glasses can miss those of real films by about 2 eV either way. Silica's is 9.9 eV against a measured 8.9 (Afanas'ev and Stesmans, 2000)."], "quench_ps": 13.8, "partly_crystallised": false, "density_g_cm3": 4.789, "optical_permittivity_zz": 3.754, "gap_ev": {"r2scan": 4.492, "hse06": 5.55, "dielectric_dependent_pbe0": 6.456, "dielectric_dependent_pbe0_with_vibrations": 6.015}, "cations": {"Y": {"anions_around": 6.278, "median_bond_angstrom": 2.304}, "Zr": {"anions_around": 6.0, "median_bond_angstrom": 2.101}}, "largest_force_left_ev_angstrom": 0.038, "structure_from_learned_potential": {"lattice_angstrom": [[11.39, 0.0, 0.0], [0.0, 11.39, 0.0], [0.0, 0.0, 11.39]], "sites_fractional": [["Y", 0.5294, 0.7248, 0.26], ["Y", 0.7978, 0.9908, 0.4706], ["Y", 0.0876, 0.8247, 0.4494], ["Zr", 0.5968, 0.8107, 0.7077], ["Zr", 0.1295, 0.5008, 0.9917], ["O", 0.1367, 0.465, 0.4104], ["O", 0.3678, 0.6545, 0.1731], ["Y", 0.9657, 0.0531, 0.7248], ["O", 0.4822, 0.6513, 0.935], ["O", 0.651, 0.8015, 0.1192], ["O", 0.924, 0.1546, 0.1433], ["O", 0.5024, 0.6755, 0.6474], ["O", 0.0189, 0.0722, 0.9307], ["Y", 0.6248, 0.0654, 0.9087], ["O", 0.5667, 0.0567, 0.0837], ["O", 0.4371, 0.8952, 0.7018], ["O", 0.0541, 0.8817, 0.0509], ["O", 0.9703, 0.6437, 0.7231], ["Zr", 0.1758, 0.0036, 0.9772], ["O", 0.6786, 0.331, 0.2361], ["Zr", 0.8529, 0.3064, 0.6153], ["O", 0.9458, 0.2479, 0.7759], ["Y", 0.8428, 0.7622, 0.2], ["O", 0.4679, 0.6327, 0.4165], ["Zr", 0.1089, 0.5402, 0.5721], ["O", 0.4301, 0.1338, 0.5718], ["Zr", 0.4954, 0.2687, 0.6426], ["Zr", 0.9013, 0.9061, 0.9522], ["O", 0.7154, 0.5868, 0.5179], ["O", 0.1292, 0.548, 0.1628], ["O", 0.9866, 0.8678, 0.8009], ["O", 0.8341, 0.5762, 0.21], ["O", 0.5204, 0.4506, 0.7043], ["O", 0.1726, 0.0464, 0.1662], ["O", 0.2969, 0.7083, 0.7683], ["Zr", 0.652, 0.7053, 0.9717], ["Zr", 0.1187, 0.7467, 0.7835], ["O", 0.3263, 0.1025, 0.983], ["O", 0.8105, 0.4492, 0.7409], ["O", 0.955, 0.4709, 0.9593], ["Zr", 0.5155, 0.308, 0.3069], ["O", 0.9759, 0.6299, 0.4677], ["O", 0.1365, 0.3146, 0.9303], ["O", 0.0263, 0.3818, 0.6105], ["Y", 0.3777, 0.032, 0.1674], ["Y", 0.9433, 0.2561, 0.9799], ["Zr", 0.1222, 0.3085, 0.7464], ["O", 0.8572, 0.1328, 0.5894], ["Y", 0.3651, 0.2779, 0.9246], ["O", 0.1448, 0.7211, 0.6064], ["O", 0.7244, 0.7008, 0.7828], ["Y", 0.2951, 0.5448, 0.3421], ["O", 0.7161, 0.5334, 0.9503], ["O", 0.6766, 0.2799, 0.6525], ["O", 0.2263, 0.7221, 0.3547], ["O", 0.5834, 0.8687, 0.8862], ["O", 0.413, 0.4257, 0.2287], ["Zr", 0.7508, 0.4446, 0.1147], ["Zr", 0.8642, 0.5742, 0.846], ["Zr", 0.657, 0.9728, 0.2124], ["O", 0.4259, 0.1737, 0.2773], ["O", 0.8712, 0.3352, 0.4261], ["O", 0.8336, 0.9476, 0.1228], ["O", 0.0148, 0.8319, 0.2674], ["O", 0.1416, 0.137, 0.6962], ["Y", 0.9698, 0.488, 0.3212], ["Zr", 0.5589, 0.5394, 0.5424], ["Y", 0.8434, 0.7148, 0.5881], ["O", 0.8413, 0.737, 0.9851], ["O", 0.2987, 0.8728, 0.0563], ["O", 0.8, 0.0199, 0.8584], ["O", 0.2168, 0.9156, 0.8253], ["O", 0.3211, 0.3134, 0.7398], ["O", 0.5169, 0.3802, 0.9911], ["O", 0.3071, 0.4741, 0.9592], ["O", 0.7041, 0.1065, 0.3238], ["O", 0.7355, 0.852, 0.3317], ["O", 0.2955, 0.5497, 0.5614], ["Y", 0.3497, 0.5264, 0.7601], ["Y", 0.3842, 0.8227, 0.8898], ["Y", 0.6537, 0.3747, 0.841], ["Zr", 0.8393, 0.2254, 0.288], ["O", 0.5119, 0.3688, 0.4757], ["O", 0.9362, 0.8862, 0.5499], ["O", 0.7579, 0.3012, 0.986], ["O", 0.1313, 0.6717, 0.9491], ["O", 0.6045, 0.5778, 0.137], ["O", 0.9015, 0.3647, 0.1819], ["Y", 0.1809, 0.7472, 0.1551], ["Y", 0.3372, 0.7472, 0.5605], ["O", 0.9391, 0.0744, 0.3533], ["Y", 0.298, 0.0288, 0.6523], ["O", 0.5269, 0.2066, 0.82], ["Zr", 0.4455, 0.5229, 0.0707], ["Zr", 0.0038, 0.0095, 0.2022], ["O", 0.2434, 0.9158, 0.5195], ["O", 0.1565, 0.4964, 0.7583], ["O", 0.7007, 0.8668, 0.5886], ["O", 0.4968, 0.9121, 0.2653]]}, "structure_after_r2scan": {"lattice_angstrom": [[11.357, 0.011, -0.107], [0.011, 11.602, -0.103], [-0.107, -0.103, 11.187]], "sites_fractional": [["Y", 0.5328, 0.7246, 0.2681], ["Y", 0.7953, 0.9915, 0.47], ["Y", 0.0877, 0.8278, 0.4519], ["Zr", 0.6043, 0.8105, 0.7139], ["Zr", 0.1365, 0.5038, 0.9803], ["O", 0.1173, 0.474, 0.4068], ["O", 0.3743, 0.6626, 0.1713], ["Y", 0.9688, 0.0515, 0.7235], ["O", 0.4809, 0.6436, 0.9318], ["O", 0.6564, 0.7917, 0.129], ["O", 0.9236, 0.1534, 0.1409], ["O", 0.5032, 0.6889, 0.6401], ["O", 0.0134, 0.0716, 0.9281], ["Y", 0.6, 0.0472, 0.8825], ["O", 0.5622, 0.0401, 0.0692], ["O", 0.4695, 0.9376, 0.7484], ["O", 0.0525, 0.8843, 0.0448], ["O", 0.9734, 0.6406, 0.7233], ["Zr", 0.1729, 0.0047, 0.9752], ["O", 0.6755, 0.3303, 0.2375], ["Zr", 0.848, 0.3012, 0.6212], ["O", 0.9506, 0.2476, 0.7766], ["Y", 0.8491, 0.7597, 0.2045], ["O", 0.4614, 0.6242, 0.4152], ["Zr", 0.1032, 0.543, 0.5773], ["O", 0.4248, 0.1388, 0.5691], ["Zr", 0.4875, 0.2753, 0.6387], ["Zr", 0.8918, 0.903, 0.9473], ["O", 0.7173, 0.5898, 0.5081], ["O", 0.1567, 0.5527, 0.1518], ["O", 0.9831, 0.8661, 0.7971], ["O", 0.8326, 0.5762, 0.2118], ["O", 0.5223, 0.4589, 0.7043], ["O", 0.1724, 0.048, 0.166], ["O", 0.3039, 0.7152, 0.7616], ["Zr", 0.6532, 0.6946, 0.9798], ["Zr", 0.1218, 0.7535, 0.7835], ["O", 0.3224, 0.1045, 0.9792], ["O", 0.8091, 0.445, 0.7401], ["O", 0.961, 0.4739, 0.959], ["Zr", 0.5111, 0.3148, 0.3018], ["O", 0.9694, 0.6405, 0.4695], ["O", 0.1419, 0.3161, 0.9287], ["O", 0.024, 0.3825, 0.609], ["Y", 0.3794, 0.0316, 0.166], ["Y", 0.9506, 0.2599, 0.9823], ["Zr", 0.125, 0.3078, 0.7422], ["O", 0.852, 0.1301, 0.594], ["Y", 0.3676, 0.2784, 0.9269], ["O", 0.142, 0.721, 0.6055], ["O", 0.7303, 0.6955, 0.7724], ["Y", 0.2774, 0.5413, 0.3304], ["O", 0.7189, 0.5302, 0.9488], ["O", 0.671, 0.2787, 0.6541], ["O", 0.2274, 0.7214, 0.3586], ["O", 0.5952, 0.8446, 0.9012], ["O", 0.403, 0.4276, 0.2253], ["Zr", 0.7484, 0.4414, 0.1164], ["Zr", 0.8649, 0.5715, 0.8443], ["Zr", 0.6579, 0.9657, 0.2029], ["O", 0.428, 0.179, 0.2683], ["O", 0.8555, 0.3263, 0.4348], ["O", 0.835, 0.9427, 0.123], ["O", 0.0223, 0.8355, 0.2653], ["O", 0.1467, 0.1359, 0.6977], ["Y", 0.9339, 0.4843, 0.3507], ["Zr", 0.5614, 0.5422, 0.5426], ["Y", 0.844, 0.7235, 0.5913], ["O", 0.8416, 0.7341, 0.9845], ["O", 0.2985, 0.8766, 0.0566], ["O", 0.7846, 0.0079, 0.8511], ["O", 0.2177, 0.9141, 0.823], ["O", 0.3216, 0.319, 0.7359], ["O", 0.5228, 0.3804, 0.0002], ["O", 0.3138, 0.4709, 0.9527], ["O", 0.7052, 0.0997, 0.3149], ["O", 0.7418, 0.8524, 0.3347], ["O", 0.2865, 0.5466, 0.5622], ["Y", 0.3521, 0.532, 0.7629], ["Y", 0.3903, 0.8193, 0.8974], ["Y", 0.6531, 0.3702, 0.843], ["Zr", 0.8365, 0.2196, 0.2861], ["O", 0.5095, 0.3738, 0.4744], ["O", 0.9393, 0.8936, 0.553], ["O", 0.7676, 0.3094, 0.9874], ["O", 0.1426, 0.6761, 0.9464], ["O", 0.6043, 0.5761, 0.1397], ["O", 0.898, 0.3635, 0.1928], ["Y", 0.1839, 0.7494, 0.1496], ["Y", 0.3316, 0.7351, 0.5463], ["O", 0.9399, 0.075, 0.3539], ["Y", 0.3067, 0.0296, 0.6615], ["O", 0.5216, 0.2126, 0.8189], ["Zr", 0.4436, 0.5247, 0.0728], ["Zr", 0.0037, 0.0098, 0.2004], ["O", 0.2522, 0.909, 0.5312], ["O", 0.1569, 0.4968, 0.7647], ["O", 0.7021, 0.8701, 0.5925], ["O", 0.4996, 0.9108, 0.264]]}, "run_times": ["r²SCAN and HSE06 on the channel in our DFT code, 2 runs (3 to 12 atoms): 24 to 45 s each on 16 vCPUs (AMD EPYC, Intel Xeon).", "melt, quench and vibrations of the glass with PET-MAD, 6 runs (99 atoms): 1,968 to 2,516 s each on 4 vCPUs (AMD EPYC).", "r²SCAN relaxation of the glass in our DFT code, 6 runs (99 atoms): 97 to 996 s each on 16 vCPUs (AMD EPYC, Intel Xeon).", "levels of the glass in our DFT code, once with HSE06 and twice with dielectric-dependent PBE0, 6 runs (99 atoms): 216 to 471 s each on 16 vCPUs (AMD EPYC, Intel Xeon).", "melt and quench of the film with PET-MAD, 16 runs (133 atoms): 1,495 to 4,224 s each on 4 vCPUs (AMD EPYC).", "relaxation of the sheet on the film with PET-MAD and D3, 16 runs (169 atoms): 485 to 996 s each on 4 vCPUs (AMD EPYC).", "r²SCAN+rVV10 relaxation of the stack in our DFT code, 16 runs (169 atoms): 69 to 184 s each on 16 vCPUs (AMD EPYC, Intel Xeon)."]}